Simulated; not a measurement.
{"formula": "LaMg2Sb2", "space_group": "P-3m1", "property": "electron–phonon coupling and superconductivity", "method": {"name": "Harmonic phonons and their coupling to the electrons by linear response in r²SCAN, without spin–orbit coupling, and then the isotropic Eliashberg equations, with an assumed μ* of 0.13, the conventional value (arXiv:cond-mat/9604124), which we take at the phonons' root mean square energy", "program": "dft", "known_error": "In our tests on 39 superconductors it gave 0.3 to 5.5 times the measured transition temperature, and typically 1.3 times, on 20 its λ was typically 1.5 times the value inferred from experiment, and a few metals that hardly superconduct, or don't, got transitions of up to 12 K."}, "notes": ["The mesh of phonons stands for a supercell 11 Å wide. The electrons' smearing of 0.4 eV, with which the phonons were calculated, can hide a weak charge-density wave. For the sums over the Fermi surface, the phonons and their coupling were interpolated onto a much denser mesh.", "Our own script gets the gap at 0 K, which is Δ and not 2Δ, from the isotropic transition by Mitrović's fit, the coherence length from that gap, and the penetration depth from λ and the plasma energy, as means over directions for a crystal without defects."], "caution": "Some of these results are doubtful; see the notes after them.", "values": {"electron_phonon_coupling_lambda": 0.44, "lambda_by_the_element_that_moves": {"La": 0.18, "Mg": 0.06, "Sb": 0.2}, "three_lowest_branches_share_of_lambda_percent": 58, "most_strongly_coupled_share_of_the_zone_that_gives_half_of_lambda_percent": 38, "superconducting_temperature_K": 0.33, "superconducting_temperature_at_other_mu_star_K": {"0.10": 0.66, "0.16": 0.14}, "superconducting_temperature_anisotropic_K": 0.36, "superconducting_temperature_by_mcmillans_formula_K": 0.38, "superconducting_temperature_by_allen_and_dynes_formula_K": 0.39, "superconducting_gap_meV": 0.051, "london_penetration_depth_nm": 74, "coherence_length_nm": 1500, "sommerfeld_coefficient_with_phonon_enhancement_mJ_per_K2_per_mol_of_formula_units": 6.7, "states_of_both_spins_at_fermi_level_per_eV_per_atom": 0.4, "plasma_energy_eV": 3.2, "root_mean_square_fermi_speed_1e6_m_per_s": 0.54, "coupling_weighted_logarithmic_mean_phonon_energy_meV": 9.2, "coupling_weighted_root_mean_square_phonon_energy_meV": 12, "lambda_times_mean_square_phonon_energy_meV2": 66, "phonon_energy_below_which_half_of_lambda_lies_meV": 7.8, "highest_phonon_energy_meV": 31}, "structure": {"cell": {"a": 4.672, "c": 7.61}, "sites": [["La", "1a", 0, 0, 0], ["Mg", "2d", "1/3", "2/3", 0.3644], ["Sb", "2d", "1/3", "2/3", 0.7455]], "relaxed_in": "r²SCAN+rVV10", "starting_structure": "a calculated one from the Alexandria database"}, "ground_state": {"method": "r²SCAN+rVV10", "program": "dft", "energy_above_hull_meV_per_atom": 0, "magnetic_order": "none"}, "notes_on_the_results": {"notes": ["The values aren't for the structure given, but for the one to which it relaxes again in r²SCAN without dispersion forces, where its volume is 1.1% larger.", "The anisotropic transition temperature is from equations that let the gap vary over the Fermi surface, and follow the density of states away from the Fermi level. At a quarter of that temperature, the middle 90% of the states at the Fermi level have gaps of 0.044 to 0.062 meV, a spread of 34% of their mean. With a transition under 1 K, that spread is unsure, and isn't among the values.", "With an eighth of the points on the mesh for the Fermi surface, λ comes out 4% higher, and the transition 0.1 K higher. The full mesh's density of states is within 3% of the converged one. The phonons' own mesh wasn't refined. The phonons were calculated directly at none of the wavevectors that would double the primitive cell, so an instability there could be missed."]}, "run_times": {"this_property": ["r²SCAN single point (5 atoms, 75 k-points): 5 s on 4 vCPUs (Intel Xeon 6975P-C).", "r²SCAN single point (5 atoms, 756 k-points): 3 s on one H100 GPU.", "r²SCAN relaxation (5 atoms, 320 k-points, 5 steps): 9 s on 4 vCPUs (Intel Xeon 6975P-C).", "r²SCAN DFPT electron–phonon coupling with its ground state, Boltzmann resistivity and Eliashberg equations (5 atoms, 243 k-points, 9-point q-mesh, 4,608-point fine k- and q-mesh): 9.2 min on 16 vCPUs (AMD EPYC).", "Together these used 2.5 vCPU-hours and 3 s of an H100."]}}